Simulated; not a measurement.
{"molecule": "Mo(MeCp)(CO)2", "what": "How dicarbonyl(methylcyclopentadienyl)molybdenum ionises, takes up an electron and breaks into ions, in the gas", "formula": "C8H7MoO2", "ligands": {"MeCp": "methylcyclopentadienyl", "CO": "carbonyl"}, "about": "Each species is calculated as one molecule in vacuum, in its lowest form found. Molecules are chosen to fill series, and some have never been made.", "series": ["The ions of M(MeCp)(CO)2, in the gas", "The ions of Mo(CO)2X, in the gas", "The ions of Mo(MeCp)(CO)ₙ, in the gas", "Ions by the loss of MeCp from M(MeCp)(CO)2, in the gas", "Ions by the loss of X from Mo(CO)2X, in the gas", "Ions by the loss of MeCp from Mo(MeCp)(CO)ₙ, in the gas", "Ions by the loss of CO from M(MeCp)(CO)2, in the gas", "Ions by the loss of CO from Mo(CO)2X, in the gas"], "method": {"program": "PySCF 2.15.1, with density fitting. Our own code converges most of its orbitals, by direct minimisation, moves the atoms, and does some of its sums in a faster order.", "structures": "Relaxed in ωB97X-D3(BJ) and def2-TZVP (def2-SVP on C and H past 12 atoms), with core potentials beyond Kr, and with diffuse s and p functions for an anion. Differences of its forces gave the harmonic vibrations. Hirshfeld's charges and spins rest on spherical, spin-restricted Hartree–Fock atoms in their ground configurations, with fractional fillings.", "search": "A neutral's shapes, conformers and spins were searched with the learned potential OrbMol-v2, and then with DFT. Each ion was relaxed in its likely spins, first in def2-SVP, from the neutral's structure, from forms that the potential proposed and, with up to 8 atoms, from stretched and bent ones. It's the lowest form that any start reached, even if its bonds changed. Other isomers weren't searched for, and may lie lower.", "energies": "Differences of single points on those structures, with all electrons and scalar relativity (X2C), in x2c-TZVPPall with diffuse s, p and d functions (on H, x2c-TZVPall with a diffuse s). Each electronic state is the lowest found in ωB97X-D3(BJ), and the other methods start from it. Open shells are unrestricted, and so is a singlet where that was found to lower it. The main method is ωB97M-V, whose VV10 term is added after convergence, and B2GP-PLYP is a double hybrid. Each species has the spin that is lowest in ωB97M-V, unless all three other functionals put another lower. PBE0, and r²SCAN more so, tend to spread a hole or an extra electron too widely, which makes such ions too stable. An anion counts only if it holds its electron, in ωB97M-V and at its own structure, since the energy of one that doesn't depends on the basis.", "shared_terms": "Every method's value includes the same spin–orbit shift, from two-component X2C with Boettger's screening, in a split-valence basis, with 30% exact and 70% non-collinear Slater exchange, whose spin part is scaled where a transition metal's spin would otherwise change. In tests that scaling itself lowered a state by up to 0.14 eV (2% of an ionisation energy), and which states had it isn't recorded. The shift can also miss much of a degenerate level's lowering, which matters most in small radicals of heavy metals. Adiabatic values and thresholds are for 0 K, with the same unscaled zero-point energies. Vertical ones have none. An affinity is positive where the anion lies below the neutral.", "neutrals_whose_search_was_refined_in_PBE0-D3(BJ)_in_dft": ["Mo(MeCp)(CO)2", "Mo(CO)2", "MeCp", "CO"]}, "checks_against_measurements": ["On 24 measured vertical ionisation energies of transition metals' compounds (d⁰ and d¹⁰ halides and oxides, metallocenes and two carbonyls), ωB97M-V is off by a mean of 0.22 eV (2.3%), which passes the limit of 5% that was set beforehand, as do its trends. Its mean signed error is -0.7%, and its largest is 0.64 eV. Its differences between related molecules are 32% off, and 27 of the 30 that are clearly not zero have the right sign. The other methods' mean errors are PBE0-D3(BJ) 3.5% on 24, r²SCAN-D4 4.2% on 24, B2GP-PLYP-D3(BJ) 4.2% on 24, CCSD(T) 1.6% on 16.", "On 23 measured adiabatic ionisation energies of transition metals' compounds (small oxides, carbonyls, Cp compounds and three monofluorides), ωB97M-V is off by a mean of 0.22 eV (2.9%), which passes the limit of 5% that was set beforehand, as do its trends. Its mean signed error is -1.8%, and its largest is 0.68 eV. Its differences between related molecules are 16% off, and 37 of the 38 that are clearly not zero have the right sign. The other methods' mean errors are PBE0-D3(BJ) 2.4% on 23, r²SCAN-D4 2.7% on 23, B2GP-PLYP-D3(BJ) 7.1% on 23, CCSD(T) 1.7% on 14.", "On 36 measured adiabatic electron affinities of transition metals' compounds (mostly oxides and carbonyls, with only two halides), ωB97M-V is off by a mean of 0.20 eV (9.8%), which passes the limit of 12% that was set beforehand, as do its trends. Its mean signed error is -5.6%, and its largest is 0.82 eV. Its differences between related molecules are 32% off, and 71 of the 72 that are clearly not zero have the right sign. The other methods' mean errors are PBE0-D3(BJ) 9.5% on 36, r²SCAN-D4 10.7% on 36, B2GP-PLYP-D3(BJ) 18.5% on 36, CCSD(T) 4.9% on 30.", "On 14 measured vertical detachment energies (two thirds of them of metal halides' closed-shell anions), ωB97M-V is off by a mean of 0.13 eV (2.7%), but that is too few to judge. It gave no value for 1 more. Its mean signed error is -2.0%, and its largest is 0.22 eV. Its differences between related molecules are 17% off, and 5 of the 5 that are clearly not zero have the right sign. The other methods' mean errors are PBE0-D3(BJ) 11.1% on 14, r²SCAN-D4 15.0% on 14, B2GP-PLYP-D3(BJ) 5.4% on 14, CCSD(T) 1.2% on 14.", "On 16 measured thresholds of dissociative ionisation (of halomethanes, three hydrides and three carbonyls), ωB97M-V is off by a mean of 0.25 eV (2.1%), which passes the limit of 3% that was set beforehand, as do its trends. It had no case like this one, so this counts as unchecked.", "Vertical affinities and the other thresholds have no check of their own."], "check_of_the_search": "120 of these molecules, of up to 25 atoms, were drawn at random and calculated again from other starts, with twice the search. Of 63 main-group ones, 59 kept their ionisation energies and adiabatic affinity within 0.05 eV (about 0.5% of an ionisation energy), and in 1 a value changed by over 0.2 eV or only one search found the ion. Of 57 with a transition metal, 54 kept their ionisation energies and adiabatic affinity within 0.05 eV (about 0.5% of an ionisation energy), and in none a value changed by over 0.2 eV or only one search found the ion.", "check_in_a_second_code": "Psi4 1.11 repeated ωB97M-V's single points for 56 small molecules drawn at random, from its own first guess and with no search for the electronic state. Of 99 adiabatic ionisation energies and affinities, 88 agree within 0.02 eV (about 0.2% of an ionisation energy, or 1% of an affinity), and 9 differ by over 0.1 eV. In 8 of those Psi4's total energies are the higher, as they would be if it stopped in a higher state. The median difference is 0.3 meV. ", "doubts": ["Some of these results are doubtful; see the notes after them."], "ionisation": {"vertical_ionisation_energy": {"eV": {"ωB97M-V": 6.98, "PBE0-D3(BJ)": 7.06, "r²SCAN-D4": 7.09, "B2GP-PLYP-D3(BJ)": 7.13}, "agreement": "They agree on its sign, and span 0.15 eV (2% of ωB97M-V's).", "of_which_eV": {"spin–orbit": -0.01}}, "adiabatic_ionisation_energy": {"eV": {"ωB97M-V": 6.68, "PBE0-D3(BJ)": 6.81, "r²SCAN-D4": 6.9, "B2GP-PLYP-D3(BJ)": 6.93}, "agreement": "They agree on its sign, and span 0.25 eV (4% of ωB97M-V's).", "of_which_eV": {"zero-point": 0.0, "spin–orbit": 0.0}}, "the_ion's_relaxation_from_the_neutral's_structure_in_ωB97M-V_eV": -0.31, "the_orbital_that_is_emptied_in_ωB97M-V": {"percent_on": {"Mo 4d": 71, "C 2p": 18, "O 2p": 7}, "rms_radius_Å": 1.7, "note": "One of the two states is a broken-symmetry singlet, which can make this orbital too local.", "without_that_electron_it_is_a": "singlet"}}, "attachment": {"vertical_electron_affinity": {"eV": {"ωB97M-V": 1.26, "PBE0-D3(BJ)": 1.33, "r²SCAN-D4": 1.37, "B2GP-PLYP-D3(BJ)": 1.61}, "agreement": "They agree on its sign, and span 0.35 eV (28% of ωB97M-V's).", "of_which_eV": {"spin–orbit": 0.0}}, "adiabatic_electron_affinity": {"eV": {"ωB97M-V": 1.43, "PBE0-D3(BJ)": 1.56, "r²SCAN-D4": 1.62, "B2GP-PLYP-D3(BJ)": 1.85}, "agreement": "They agree on its sign, and span 0.42 eV (29% of ωB97M-V's).", "of_which_eV": {"zero-point": -0.01, "spin–orbit": 0.0}}, "anion's_vertical_detachment_energy": {"eV": {"ωB97M-V": 1.8, "PBE0-D3(BJ)": 1.85, "r²SCAN-D4": 1.86, "B2GP-PLYP-D3(BJ)": 2.14}, "agreement": "They agree on its sign, and span 0.34 eV (19% of ωB97M-V's).", "of_which_eV": {"spin–orbit": 0.0}}, "the_ion's_relaxation_from_the_neutral's_structure_in_ωB97M-V_eV": -0.19, "the_extra_electron's_orbital_in_the_relaxed_anion_in_ωB97M-V": {"percent_on": {"Mo 4d": 65, "C 2p": 22, "O 2p": 9}, "rms_radius_Å": 1.9, "without_that_electron_it_is_a": "doublet"}}, "breaking": {"a_threshold_is": "The least energy that an electron has to bring, for two parts at rest in their lowest forms. An ion can appear later than that, since no barrier or rate of breaking is calculated, and attachment happens only at the molecule's resonances, which aren't calculated either. A negative threshold means that the step gives out energy. To break a bond into neutrals or an ion pair, an electron usually has to excite the molecule first, which can take several eV more than the energy given. Only the breaks that are listed were calculated, and another, such as one within a ligand or the loss of H2 or HX, may need less.", "breaks": [{"parts": [{"species": "Mo(CO)2", "name": "dicarbonylmolybdenum", "spins": {"Mo(CO)2": "triplet", "Mo(CO)2⁺": "sextet", "Mo(CO)2⁻": "doublet"}, "in_ωB97M-V_eV": {"adiabatic ionisation energy": 6.62, "adiabatic electron affinity": 1.09}}, {"species": "MeCp", "name": "methylcyclopentadienyl radical", "spins": {"MeCp": "doublet", "MeCp⁺": "triplet", "MeCp⁻": "singlet"}, "in_ωB97M-V_eV": {"adiabatic ionisation energy": 8.0, "adiabatic electron affinity": 1.6}}], "thresholds": [{"bond dissociation energy at 0 K": "Mo(MeCp)(CO)2 → Mo(CO)2 + MeCp", "eV": {"ωB97M-V": 4.45, "PBE0-D3(BJ)": 4.28, "r²SCAN-D4": 4.16, "B2GP-PLYP-D3(BJ)": 4.61}, "agreement": "They agree on its sign, and span 0.45 eV (10% of ωB97M-V's).", "of_which_eV": {"zero-point": -0.16, "spin–orbit": 0.01}}, {"dissociative ionisation": "e⁻ + Mo(MeCp)(CO)2 → Mo(CO)2⁺ + MeCp + 2 e⁻", "eV": {"ωB97M-V": 11.07, "PBE0-D3(BJ)": 11.35, "r²SCAN-D4": 11.48, "B2GP-PLYP-D3(BJ)": 11.74}, "agreement": "They agree on its sign, and span 0.67 eV (6% of ωB97M-V's).", "of_which_eV": {"zero-point": -0.2, "spin–orbit": 0.01}, "dissociation_energy_of_Mo(MeCp)(CO)2⁺_into_these_in_ωB97M-V_eV": 4.4}, {"dissociative ionisation": "e⁻ + Mo(MeCp)(CO)2 → Mo(CO)2 + MeCp⁺ + 2 e⁻", "eV": {"ωB97M-V": 12.45, "PBE0-D3(BJ)": 12.18, "r²SCAN-D4": 12.0, "B2GP-PLYP-D3(BJ)": 12.49}, "agreement": "They agree on its sign, and span 0.49 eV (4% of ωB97M-V's).", "of_which_eV": {"zero-point": -0.13, "spin–orbit": 0.01}, "dissociation_energy_of_Mo(MeCp)(CO)2⁺_into_these_in_ωB97M-V_eV": 5.77}, {"dissociative attachment": "e⁻ + Mo(MeCp)(CO)2 → Mo(CO)2⁻ + MeCp", "eV": {"ωB97M-V": 3.36, "PBE0-D3(BJ)": 3.0, "r²SCAN-D4": 2.77, "B2GP-PLYP-D3(BJ)": 3.26}, "agreement": "They agree on its sign, and span 0.59 eV (18% of ωB97M-V's).", "of_which_eV": {"zero-point": -0.17, "spin–orbit": 0.0}, "dissociation_energy_of_Mo(MeCp)(CO)2⁻_into_these_in_ωB97M-V_eV": 4.79}, {"dissociative attachment": "e⁻ + Mo(MeCp)(CO)2 → Mo(CO)2 + MeCp⁻", "eV": {"ωB97M-V": 2.85, "PBE0-D3(BJ)": 2.73, "r²SCAN-D4": 2.66, "B2GP-PLYP-D3(BJ)": 2.96}, "agreement": "They agree on its sign, and span 0.30 eV (11% of ωB97M-V's).", "of_which_eV": {"zero-point": -0.18, "spin–orbit": 0.01}, "dissociation_energy_of_Mo(MeCp)(CO)2⁻_into_these_in_ωB97M-V_eV": 4.28}, {"ion pair": "e⁻ + Mo(MeCp)(CO)2 → Mo(CO)2⁺ + MeCp⁻ + e⁻", "eV": {"ωB97M-V": 9.47, "PBE0-D3(BJ)": 9.8, "r²SCAN-D4": 9.98, "B2GP-PLYP-D3(BJ)": 10.08}, "agreement": "They agree on its sign, and span 0.61 eV (6% of ωB97M-V's).", "of_which_eV": {"zero-point": -0.22, "spin–orbit": 0.01}}]}, {"parts": [{"species": "Mo(MeCp)(CO)", "name": "carbonyl(methylcyclopentadienyl)molybdenum", "spins": {"Mo(MeCp)(CO)": "doublet", "Mo(MeCp)(CO)⁺": "triplet", "Mo(MeCp)(CO)⁻": "triplet"}, "in_ωB97M-V_eV": {"adiabatic ionisation energy": 6.21, "adiabatic electron affinity": 0.65}}, {"species": "CO", "name": "carbon monoxide", "spins": {"CO": "singlet", "CO⁺": "doublet"}, "in_ωB97M-V_eV": {"adiabatic ionisation energy": 14.21}, "notes": ["No form of CO⁻ was found that holds its electron and lies less than 1 eV above CO, in ωB97X-D3(BJ) and without zero-point energy."]}], "thresholds": [{"bond dissociation energy at 0 K": "Mo(MeCp)(CO)2 → Mo(MeCp)(CO) + CO", "eV": {"ωB97M-V": 1.95, "PBE0-D3(BJ)": 2.22, "r²SCAN-D4": 2.38, "B2GP-PLYP-D3(BJ)": 2.21}, "agreement": "They agree on its sign, and span 0.43 eV (22% of ωB97M-V's).", "of_which_eV": {"zero-point": -0.1, "spin–orbit": -0.01}}, {"dissociative ionisation": "e⁻ + Mo(MeCp)(CO)2 → Mo(MeCp)(CO)⁺ + CO + 2 e⁻", "eV": {"ωB97M-V": 8.16, "PBE0-D3(BJ)": 8.46, "r²SCAN-D4": 8.66, "B2GP-PLYP-D3(BJ)": 8.54}, "agreement": "They agree on its sign, and span 0.50 eV (6% of ωB97M-V's).", "of_which_eV": {"zero-point": -0.1, "spin–orbit": 0.0}, "dissociation_energy_of_Mo(MeCp)(CO)2⁺_into_these_in_ωB97M-V_eV": 1.49}, {"dissociative ionisation": "e⁻ + Mo(MeCp)(CO)2 → Mo(MeCp)(CO) + CO⁺ + 2 e⁻", "eV": {"ωB97M-V": 16.17, "PBE0-D3(BJ)": 16.2, "r²SCAN-D4": 16.22, "B2GP-PLYP-D3(BJ)": 16.24}, "agreement": "They agree on its sign, and span 0.07 eV (0% of ωB97M-V's).", "of_which_eV": {"zero-point": -0.09, "spin–orbit": -0.01}, "dissociation_energy_of_Mo(MeCp)(CO)2⁺_into_these_in_ωB97M-V_eV": 9.49}, {"dissociative attachment": "e⁻ + Mo(MeCp)(CO)2 → Mo(MeCp)(CO)⁻ + CO", "eV": {"ωB97M-V": 1.31, "PBE0-D3(BJ)": 1.47, "r²SCAN-D4": 1.5, "B2GP-PLYP-D3(BJ)": 1.57}, "agreement": "They agree on its sign, and span 0.26 eV (20% of ωB97M-V's).", "of_which_eV": {"zero-point": -0.16, "spin–orbit": -0.02}, "dissociation_energy_of_Mo(MeCp)(CO)2⁻_into_these_in_ωB97M-V_eV": 2.74}, {"ion pair": "e⁻ + Mo(MeCp)(CO)2 → Mo(MeCp)(CO)⁻ + CO⁺ + e⁻", "eV": {"ωB97M-V": 15.52, "PBE0-D3(BJ)": 15.45, "r²SCAN-D4": 15.34, "B2GP-PLYP-D3(BJ)": 15.59}, "agreement": "They agree on its sign, and span 0.25 eV (2% of ωB97M-V's).", "of_which_eV": {"zero-point": -0.16, "spin–orbit": -0.02}}]}], "notes": ["In ωB97M-V the lowest dissociative ionisation here is e⁻ + Mo(MeCp)(CO)2 → Mo(MeCp)(CO)⁺ + CO + 2 e⁻, at 8.16 eV. It's the lowest in the other methods too.", "In ωB97M-V the lowest dissociative attachment here is e⁻ + Mo(MeCp)(CO)2 → Mo(MeCp)(CO)⁻ + CO, at 1.31 eV. It's the lowest in the other methods too."]}, "structures": [{"species": "Mo(MeCp)(CO)2", "spin": "doublet", "⟨S²⟩_in_ωB97M-V": 0.76, "spins_relaxed": ["doublet", "quartet"], "electronic_energies_of_other_low_spins_over_this_one_eV": {"quartet": {"ωB97M-V": 0.18, "PBE0-D3(BJ)": 0.17, "r²SCAN-D4": 0.24, "B2GP-PLYP-D3(BJ)": 0.36}}, "in_ωB97X-D3(BJ)": {"parts": [{"part": "Mo", "count": 1, "Hirshfeld_charge_e": 0.38, "Hirshfeld_spin": 0.72}, {"part": "MeCp", "count": 1, "distances_Å": {"Mo–C": [2.241, 2.291, 2.306, 2.352, 2.361]}, "Hirshfeld_charge_e": -0.05, "Hirshfeld_spin": 0.09}, {"part": "CO", "count": 2, "distances_Å": {"Mo–C": 1.963}, "Hirshfeld_charge_e": -0.16, "Hirshfeld_spin": 0.09}], "angles_degrees": {"C–Mo–C": [82], "C–Mo–MeCp": [121, 122]}, "zero_point_energy_eV": 3.526, "atoms_Å": "Mo 0.000 0.000 0.000; C 1.638 1.068 -1.095; C 1.827 1.375 0.294; C 1.792 2.747 0.905; C 2.150 0.160 0.960; C 2.176 -0.894 -0.004; C 1.874 -0.337 -1.274; H 1.446 1.795 -1.882; H 1.495 2.705 1.963; H 1.082 3.398 0.376; H 2.790 3.213 0.848; H 2.359 0.061 2.026; H 2.403 -1.941 0.199; H 1.844 -0.875 -2.221; C -1.200 -0.176 -1.544; O -1.840 -0.210 -2.504; C -1.207 1.494 0.401; O -1.840 2.445 0.577"}}, {"species": "Mo(MeCp)(CO)2⁺", "spin": "triplet", "⟨S²⟩_in_ωB97M-V": 2.01, "spins_relaxed": ["singlet", "triplet", "quintet"], "electronic_energies_of_other_low_spins_over_this_one_eV": {"singlet": {"ωB97M-V": 0.03, "PBE0-D3(BJ)": 0.04, "r²SCAN-D4": 0.04, "B2GP-PLYP-D3(BJ)": 0.0, "note": "This is a mixture of spins (⟨S²⟩ is 0.17 in ωB97M-V), so the pure singlet's gap may differ much."}}, "starts_relaxed": {"by the learned potential": 66, "by DFT": 7}, "in_ωB97X-D3(BJ)": {"parts": [{"part": "Mo", "count": 1, "Hirshfeld_charge_e": 0.57, "Hirshfeld_spin": 1.58}, {"part": "MeCp", "count": 1, "distances_Å": {"Mo–C": [2.207, 2.266, 2.308, 2.314, 2.331]}, "Hirshfeld_charge_e": 0.3, "Hirshfeld_spin": 0.15}, {"part": "CO", "count": 2, "distances_Å": {"Mo–C": 2.058}, "Hirshfeld_charge_e": 0.07, "Hirshfeld_spin": 0.13}], "angles_degrees": {"C–Mo–C": [91], "C–Mo–MeCp": [116]}, "zero_point_energy_eV": 3.526, "atoms_Å": "Mo 0.000 0.000 0.000; C 1.553 1.121 -1.097; C 1.793 1.423 0.293; C 1.792 2.787 0.916; C 2.128 0.199 0.929; C 2.155 -0.842 -0.055; C 1.827 -0.279 -1.311; H 1.329 1.856 -1.871; H 1.504 2.751 1.975; H 1.124 3.478 0.383; H 2.812 3.201 0.856; H 2.346 0.079 1.992; H 2.385 -1.893 0.134; H 1.806 -0.802 -2.268; C -1.106 -0.293 -1.711; O -1.606 -0.415 -2.720; C -1.146 1.629 0.525; O -1.667 2.601 0.786"}}, {"species": "Mo(MeCp)(CO)2⁻", "spin": "singlet", "spins_relaxed": ["singlet", "triplet", "quintet"], "electronic_energies_of_other_low_spins_over_this_one_eV": {"triplet": {"ωB97M-V": 0.21, "PBE0-D3(BJ)": 0.17, "r²SCAN-D4": 0.14, "B2GP-PLYP-D3(BJ)": 0.43}}, "starts_relaxed": {"by the learned potential": 48, "by DFT": 7}, "in_ωB97X-D3(BJ)": {"parts": [{"part": "Mo", "count": 1, "Hirshfeld_charge_e": 0.26}, {"part": "MeCp", "count": 1, "distances_Å": {"Mo–C": [2.276, 2.282, 2.412, 2.417, 2.46]}, "Hirshfeld_charge_e": -0.44}, {"part": "CO", "count": 2, "distances_Å": {"Mo–C": 1.909}, "Hirshfeld_charge_e": -0.41}], "angles_degrees": {"C–Mo–C": [88], "C–Mo–MeCp": [122, 123]}, "zero_point_energy_eV": 3.534, "atoms_Å": "Mo 0.000 0.000 0.000; C 1.697 0.726 -1.333; C 1.923 1.228 -0.011; C 1.989 2.676 0.390; C 2.265 0.104 0.823; C 2.217 -1.068 0.015; C 1.900 -0.700 -1.321; H 1.488 1.335 -2.213; H 1.635 2.815 1.423; H 1.341 3.283 -0.260; H 3.021 3.068 0.320; H 2.526 0.150 1.881; H 2.391 -2.088 0.366; H 1.818 -1.372 -2.175; C -1.302 0.336 -1.355; O -2.008 0.634 -2.257; C -0.877 1.300 1.084; O -1.309 2.204 1.715"}}], "notes_on_the_results": {"doubts": ["ωB97M-V lies 0.33 eV outside the other functionals' range for e⁻ + Mo(MeCp)(CO)2 → Mo(CO)2⁺ + MeCp⁻ + e⁻, so the main value is unsure. In smaller compounds of transition metals where it did so, CCSD(T) usually lay towards the others.", "The singlet of Mo(MeCp)(CO)2⁺ lies too close to its triplet to be sure of its spin.", "The singlet of Mo(CO)2 lies too close to its triplet to be sure of its spin.", "The methods disagree on the spin of MeCp⁺: the singlet is lower in ωB97M-V, by up to 0.04 eV. The relaxed MeCp⁺ is taken as the triplet in every method.", "The sextet of Mo(MeCp)(CO) lies too close to its doublet to be sure of its spin.", "In the reference determinant of B2GP-PLYP-D3(BJ), Mo(MeCp)(CO) is a mixture of spins (⟨S²⟩ is 0.92, against 0.75 for a pure doublet), which makes B2GP-PLYP-D3(BJ) less sure.", "The methods disagree on the spin of Mo(MeCp)(CO)⁻: the quintet is lower in ωB97M-V, by up to 0.09 eV. The relaxed Mo(MeCp)(CO)⁻ is taken as the triplet in every method.", "The methods disagree on the spin of Mo(MeCp)(CO)⁻: the singlet is lower in B2GP-PLYP-D3(BJ), by up to 0.07 eV. The relaxed Mo(MeCp)(CO)⁻ is taken as the triplet in every method.", "In the reference determinant of B2GP-PLYP-D3(BJ), Mo(MeCp)(CO)⁻ is a mixture of spins (⟨S²⟩ is 2.29, against 2.00 for a pure triplet), which makes B2GP-PLYP-D3(BJ) less sure.", "In B2GP-PLYP-D3(BJ), Mo(MeCp)(CO)⁻ slid away from the electronic state that it started in.", "In ωB97M-V, Mo(MeCp)(CO)2⁺ at the neutral's structure is a mixture of spins (⟨S²⟩ is 0.49, against 0.00 for a pure singlet), and no energy is corrected for that.", "In the reference determinant of B2GP-PLYP-D3(BJ), Mo(MeCp)(CO)2 at the anion's structure is a mixture of spins (⟨S²⟩ is 0.92, against 0.75 for a pure doublet), which makes B2GP-PLYP-D3(BJ) less sure."]}, "run_times": ["ωB97X-D3(BJ) relaxations of a neutral species, with its vibrations, and its single points in four functionals and with spin–orbit coupling, and its ions at that structure, its Hartree–Fock orbitals and its dipole in small fields, in PySCF (18 atoms): 2,092 s on 16 vCPUs (AMD EPYC).", "search over the ions' shapes, conformers and spins, with the learned potential OrbMol-v2, 4 runs (5 to 18 atoms): 36 to 223 s each on 4 vCPUs (AMD EPYC).", "ωB97X-D3(BJ) relaxations of a cation, with its vibrations, and its single points in four functionals and with spin–orbit coupling, in PySCF (18 atoms): 2,235 s on 16 vCPUs (AMD EPYC).", "ωB97X-D3(BJ) relaxations of an anion, with its vibrations, and its single points in four functionals and with spin–orbit coupling, in PySCF (18 atoms): 2,751 s on 16 vCPUs (AMD EPYC).", "ωB97X-D3(BJ) relaxations of a neutral species, with its vibrations, and its single points in four functionals and with spin–orbit coupling, and its ions at that structure, its Hartree–Fock orbitals and its dipole in small fields, in PySCF, 3 runs (2 to 13 atoms): 21 to 993 s each on 4 vCPUs (AMD EPYC).", "ωB97X-D3(BJ) relaxations of a cation, with its vibrations, and its single points in four functionals and with spin–orbit coupling, in PySCF, 3 runs (2 to 13 atoms): 26 to 867 s each on 4 vCPUs (AMD EPYC, Intel Xeon).", "ωB97X-D3(BJ) relaxations of an anion, with its vibrations, and its single points in four functionals and with spin–orbit coupling, in PySCF, 2 runs (5 to 13 atoms): 534 to 1,333 s each on 4 vCPUs (AMD EPYC).", "search over shapes, conformers and spins, with the learned potential OrbMol-v2 (16 atoms): 156 s on 4 vCPUs (AMD EPYC).", "ωB97X-D3(BJ) relaxations of a neutral species, with its vibrations, and its single points in four functionals and with spin–orbit coupling, and its ions at that structure, its Hartree–Fock orbitals and its dipole in small fields, in PySCF (16 atoms): 4,225 s on 8 vCPUs (AMD EPYC).", "ωB97X-D3(BJ) relaxations of a cation, with its vibrations, and its single points in four functionals and with spin–orbit coupling, in PySCF (16 atoms): 1,673 s on 8 vCPUs (AMD EPYC).", "ωB97X-D3(BJ) relaxations of an anion, with its vibrations, and its single points in four functionals and with spin–orbit coupling, in PySCF (16 atoms): 4,242 s on 8 vCPUs (Intel Xeon).", "ωB97X-D3(BJ) relaxations of an anion, in PySCF (2 atoms): 14 s on 4 vCPUs (AMD EPYC).", "a repeat of two charges' ωB97M-V single points, for the orbital between them, in PySCF (18 atoms): 338 s on 16 vCPUs (AMD EPYC)."]}